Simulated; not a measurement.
{"material": "amorphous Al₀.₉B₀.₁O₁.₅ on Si", "family": "amorphous insulators on silicon, germanium and other cubic channels", "design": {"channel": "Si", "host": "Al", "guest": "B", "share": 0.1, "nitrogen": 0}, "what": "one cell of amorphous Al₀.₉B₀.₁O₁.₅", "formula": "Al45B5O75", "method": "Quenched from the melt with the learned potential PET-MAD, which also gave the vibrations, and relaxed with its cell in r²SCAN (our DFT code). The gap with vibrations is from one snapshot, so its difference from the gap at rest is noisy. A gap is at Γ. It passes over one filled level for every 20 anions, and up to as many empty ones that are spread over fewer than ten atoms. Our DFT code is version 0.2.0, and VASP is version 6.6.1, in our patched build r10. PET-MAD gives forces in two ways, as the gradient of its energy and by a quicker direct prediction, which needn't agree with it. This cell was quenched with the gradient, and the glasses in the method's own check against measurements with the direct forces. The optical permittivity is from r²SCAN in VASP.", "check_against_measurements": {"summary": "This method failed its check, against internal photoemission from one group on 12 channels and photoemission from seven groups on silicon. Between channels, a change in the insulator's conduction edge over the channel's valence edge was 0.68 eV off (root mean square), where 0.5 was allowed and predicting no change gives 0.70. A change of insulator was 0.69 eV off for electrons, against 0.64, and 0.87 for holes, against 0.92. Without silica, both were about twice as far off as predicting no change. Against internal photoemission, the conduction edges of insulators other than silica lay 0.5 eV too low on silicon, on average, and 0.5 eV too high on germanium. Barriers for holes were 0.7 eV too high on average, and Al₂O₃'s and HfO₂'s on silicon 0.9 to 2.3 eV too high. Nine of the alloy channels weren't compared, SiGe among them. The channel's gap, which the barrier for electrons subtracts, is unchecked, as are the density, the permittivity and the bonds.", "properties": {}}, "caveats": ["By our own rule, a cell is partly crystallised if its cations' strongest Bragg peak is over half a perfect crystal's. Glassy ones have 0.15 to 0.4 of it, and some lie between.", "The hybrid's gaps of these glasses can miss those of real films by about 2 eV either way. Silica's is 9.9 eV against a measured 8.9 (Afanas'ev and Stesmans, 2000)."], "quench_ps": 14.1, "partly_crystallised": false, "density_g_cm3": 2.78, "optical_permittivity_zz": 2.56, "gap_ev": {"r2scan": 4.194, "hse06": 5.301, "dielectric_dependent_pbe0": 7.489, "dielectric_dependent_pbe0_with_vibrations": 6.824}, "cations": {"Al": {"anions_around": 4.378, "median_bond_angstrom": 1.8}, "B": {"anions_around": 3.2, "median_bond_angstrom": 1.385}}, "largest_force_left_ev_angstrom": 0.057, "structure_from_learned_potential": {"lattice_angstrom": [[11.424, 0.0, 0.0], [0.0, 11.424, 0.0], [0.0, 0.0, 11.424]], "sites_fractional": [["O", 0.8888, 0.4374, 0.3226], ["O", 0.9502, 0.19, 0.3423], ["O", 0.9678, 0.5234, 0.507], ["O", 0.2305, 0.2148, 0.5975], ["Al", 0.8306, 0.1164, 0.8371], ["Al", 0.1235, 0.9097, 0.0973], ["Al", 0.1163, 0.4955, 0.153], ["Al", 0.7166, 0.5602, 0.9459], ["O", 0.6583, 0.8358, 0.707], ["O", 0.9795, 0.5801, 0.1952], ["Al", 0.507, 0.7157, 0.0046], ["Al", 0.2833, 0.0799, 0.9381], ["B", 0.2056, 0.7417, 0.399], ["O", 0.1083, 0.6318, 0.6855], ["O", 0.5408, 0.325, 0.8322], ["O", 0.8444, 0.5745, 0.0349], ["O", 0.8602, 0.6833, 0.6637], ["Al", 0.5316, 0.6126, 0.7012], ["Al", 0.5763, 0.5422, 0.4804], ["Al", 0.1326, 0.1832, 0.4837], ["O", 0.2438, 0.4247, 0.8407], ["Al", 0.3805, 0.3206, 0.8309], ["Al", 0.98, 0.2546, 0.0532], ["Al", 0.007, 0.5662, 0.3582], ["O", 0.0928, 0.3711, 0.0628], ["Al", 0.2479, 0.5308, 0.3379], ["Al", 0.0084, 0.7466, 0.6829], ["Al", 0.0522, 0.4441, 0.6084], ["O", 0.3231, 0.7211, 0.3906], ["O", 0.9378, 0.9676, 0.3276], ["O", 0.9716, 0.4306, 0.7347], ["O", 0.1772, 0.0191, 0.7525], ["O", 0.7397, 0.1314, 0.2453], ["Al", 0.0571, 0.0898, 0.8493], ["O", 0.1837, 0.1691, 0.3361], ["B", 0.3606, 0.6908, 0.8538], ["O", 0.9432, 0.2452, 0.9015], ["O", 0.4055, 0.0426, 0.6103], ["Al", 0.2295, 0.5457, 0.7331], ["B", 0.6509, 0.9417, 0.763], ["O", 0.3934, 0.2332, 0.2345], ["O", 0.5815, 0.4018, 0.4058], ["O", 0.146, 0.8403, 0.4028], ["Al", 0.3106, 0.3465, 0.5532], ["Al", 0.4874, 0.1327, 0.5225], ["Al", 0.2507, 0.6657, 0.065], ["Al", 0.1979, 0.3333, 0.9562], ["O", 0.6019, 0.6024, 0.0527], ["Al", 0.9376, 0.3213, 0.4131], ["O", 0.9279, 0.0176, 0.9188], ["O", 0.1125, 0.6072, 0.0254], ["O", 0.4091, 0.2531, 0.4682], ["O", 0.2576, 0.5654, 0.1837], ["O", 0.2506, 0.8138, 0.1083], ["O", 0.3475, 0.1686, 0.8205], ["O", 0.4656, 0.4338, 0.2034], ["O", 0.5852, 0.4821, 0.6332], ["O", 0.5363, 0.6201, 0.337], ["Al", 0.8558, 0.6296, 0.5179], ["O", 0.1151, 0.448, 0.3031], ["Al", 0.5524, 0.3391, 0.6754], ["Al", 0.2925, 0.1037, 0.6864], ["Al", 0.8742, 0.3516, 0.8107], ["O", 0.3402, 0.0583, 0.0815], ["O", 0.8254, 0.7681, 0.8945], ["O", 0.82, 0.0818, 0.5175], ["O", 0.7508, 0.4152, 0.8972], ["Al", 0.2952, 0.106, 0.2414], ["O", 0.7947, 0.315, 0.4797], ["O", 0.066, 0.053, 0.5054], ["O", 0.7383, 0.1669, 0.9617], ["O", 0.6516, 0.625, 0.8137], ["O", 0.9574, 0.1021, 0.7262], ["O", 0.1576, 0.1863, 0.93], ["Al", 0.9371, 0.868, 0.9192], ["O", 0.2082, 0.4546, 0.6083], ["O", 0.7085, 0.4832, 0.2293], ["O", 0.8513, 0.3256, 0.113], ["Al", 0.6554, 0.292, 0.9246], ["Al", 0.9713, 0.6633, 0.0603], ["O", 0.3937, 0.982, 0.2796], ["O", 0.5337, 0.864, 0.3783], ["Al", 0.7544, 0.7359, 0.7643], ["O", 0.0043, 0.1293, 0.1278], ["O", 0.9966, 0.8174, 0.0591], ["O", 0.2512, 0.739, 0.841], ["O", 0.349, 0.941, 0.8728], ["B", 0.4945, 0.9718, 0.3545], ["Al", 0.4504, 0.3092, 0.1133], ["Al", 0.8347, 0.0846, 0.3549], ["O", 0.469, 0.7735, 0.8549], ["Al", 0.9511, 0.0234, 0.596], ["Al", 0.1937, 0.882, 0.8326], ["Al", 0.375, 0.9132, 0.1383], ["Al", 0.9947, 0.8554, 0.4217], ["O", 0.3424, 0.445, 0.4185], ["O", 0.4926, 0.8309, 0.0947], ["O", 0.3738, 0.6385, 0.9743], ["Al", 0.0512, 0.0906, 0.2696], ["Al", 0.7552, 0.2066, 0.5869], ["O", 0.5132, 0.6693, 0.5546], ["O", 0.9251, 0.7107, 0.4029], ["Al", 0.4712, 0.7363, 0.417], ["O", 0.5506, 0.9664, 0.8294], ["O", 0.7812, 0.2506, 0.7358], ["O", 0.6011, 0.2141, 0.5991], ["O", 0.048, 0.3131, 0.5154], ["O", 0.1652, 0.9972, 0.2127], ["Al", 0.8492, 0.4733, 0.1681], ["Al", 0.5711, 0.5438, 0.2065], ["O", 0.1515, 0.9699, 0.9579], ["O", 0.731, 0.5606, 0.4673], ["O", 0.0417, 0.8295, 0.8093], ["Al", 0.7355, 0.4268, 0.3809], ["O", 0.1468, 0.6347, 0.3947], ["O", 0.5994, 0.2868, 0.0719], ["Al", 0.4434, 0.3439, 0.3458], ["Al", 0.7373, 0.2086, 0.118], ["B", 0.457, 0.8992, 0.8489], ["O", 0.9692, 0.8651, 0.5803], ["O", 0.5441, 0.068, 0.3992], ["O", 0.3845, 0.6047, 0.7604], ["O", 0.352, 0.3184, 0.9951], ["O", 0.4004, 0.3539, 0.6784], ["O", 0.7384, 0.0187, 0.76]]}, "structure_after_r2scan": {"lattice_angstrom": [[11.569, -0.129, -0.041], [-0.129, 11.253, 0.075], [-0.041, 0.075, 11.328]], "sites_fractional": [["O", 0.8874, 0.4376, 0.3241], ["O", 0.9499, 0.1899, 0.3407], ["O", 0.9672, 0.521, 0.5086], ["O", 0.2292, 0.2141, 0.5942], ["Al", 0.834, 0.1214, 0.8406], ["Al", 0.1242, 0.9076, 0.0974], ["Al", 0.1179, 0.4915, 0.1568], ["Al", 0.7212, 0.5704, 0.9441], ["O", 0.6573, 0.8409, 0.7027], ["O", 0.9848, 0.5776, 0.1965], ["Al", 0.5088, 0.7195, 0.0054], ["Al", 0.2823, 0.0817, 0.9359], ["B", 0.2099, 0.7448, 0.4054], ["O", 0.1103, 0.6352, 0.6815], ["O", 0.5392, 0.3242, 0.8334], ["O", 0.8473, 0.5741, 0.0369], ["O", 0.8582, 0.6801, 0.6649], ["Al", 0.5303, 0.6104, 0.6981], ["Al", 0.5809, 0.544, 0.4778], ["Al", 0.1279, 0.1828, 0.4831], ["O", 0.2445, 0.4274, 0.84], ["Al", 0.3795, 0.3231, 0.8309], ["Al", 0.9763, 0.254, 0.0551], ["Al", 0.0097, 0.567, 0.3602], ["O", 0.0946, 0.3666, 0.0648], ["Al", 0.2493, 0.537, 0.3401], ["Al", 0.0064, 0.7431, 0.6869], ["Al", 0.0532, 0.4428, 0.6104], ["O", 0.3248, 0.7182, 0.3902], ["O", 0.9409, 0.9649, 0.3269], ["O", 0.9762, 0.4351, 0.7396], ["O", 0.1753, 0.0121, 0.7476], ["O", 0.7404, 0.1199, 0.2442], ["Al", 0.0597, 0.0809, 0.8475], ["O", 0.1807, 0.1691, 0.3363], ["B", 0.364, 0.6905, 0.8534], ["O", 0.9368, 0.2493, 0.9045], ["O", 0.4, 0.0389, 0.6075], ["Al", 0.2293, 0.5497, 0.7316], ["B", 0.6506, 0.947, 0.7599], ["O", 0.3898, 0.234, 0.2363], ["O", 0.582, 0.4026, 0.4036], ["O", 0.1565, 0.8453, 0.4224], ["Al", 0.3106, 0.3494, 0.5522], ["Al", 0.4844, 0.1328, 0.5227], ["Al", 0.2525, 0.6633, 0.0606], ["Al", 0.1966, 0.3333, 0.9555], ["O", 0.6072, 0.6097, 0.0512], ["Al", 0.9337, 0.3198, 0.4161], ["O", 0.9277, 0.0144, 0.9184], ["O", 0.1139, 0.604, 0.0234], ["O", 0.4092, 0.2558, 0.4708], ["O", 0.2584, 0.564, 0.1834], ["O", 0.25, 0.8127, 0.1062], ["O", 0.3451, 0.1691, 0.816], ["O", 0.4688, 0.4353, 0.1992], ["O", 0.5874, 0.4819, 0.6311], ["O", 0.5404, 0.6233, 0.3326], ["Al", 0.8591, 0.6298, 0.5166], ["O", 0.1166, 0.4475, 0.3096], ["Al", 0.5504, 0.3377, 0.6755], ["Al", 0.29, 0.1006, 0.6829], ["Al", 0.8724, 0.3582, 0.8121], ["O", 0.336, 0.0599, 0.0816], ["O", 0.8182, 0.7633, 0.8934], ["O", 0.8189, 0.078, 0.5186], ["O", 0.7495, 0.4208, 0.8962], ["Al", 0.2909, 0.105, 0.2439], ["O", 0.7909, 0.3102, 0.4781], ["O", 0.0607, 0.0486, 0.5044], ["O", 0.7357, 0.166, 0.9624], ["O", 0.6475, 0.6265, 0.8098], ["O", 0.9604, 0.1056, 0.7274], ["O", 0.1564, 0.1856, 0.9226], ["Al", 0.9325, 0.8629, 0.9219], ["O", 0.2077, 0.4559, 0.6064], ["O", 0.7099, 0.4821, 0.227], ["O", 0.8503, 0.3217, 0.1164], ["Al", 0.6547, 0.2933, 0.9251], ["Al", 0.9772, 0.6584, 0.061], ["O", 0.3905, 0.9821, 0.2808], ["O", 0.535, 0.8677, 0.3749], ["Al", 0.7507, 0.7378, 0.7578], ["O", 0.0067, 0.1256, 0.1255], ["O", 0.9967, 0.8146, 0.0613], ["O", 0.2529, 0.734, 0.8427], ["O", 0.3494, 0.9429, 0.8716], ["B", 0.4928, 0.9754, 0.353], ["Al", 0.4504, 0.3075, 0.1126], ["Al", 0.8368, 0.0789, 0.3545], ["O", 0.4693, 0.7778, 0.8547], ["Al", 0.9479, 0.0238, 0.5995], ["Al", 0.1931, 0.8765, 0.8333], ["Al", 0.3739, 0.9141, 0.1376], ["Al", 0.0053, 0.8625, 0.4301], ["O", 0.3443, 0.4486, 0.4175], ["O", 0.4903, 0.8343, 0.0959], ["O", 0.3778, 0.6362, 0.9752], ["Al", 0.0497, 0.0886, 0.2689], ["Al", 0.751, 0.2016, 0.5891], ["O", 0.5159, 0.6697, 0.5511], ["O", 0.934, 0.7138, 0.4056], ["Al", 0.473, 0.7361, 0.4127], ["O", 0.5497, 0.9733, 0.8225], ["O", 0.7832, 0.2538, 0.7348], ["O", 0.5987, 0.2106, 0.6028], ["O", 0.0419, 0.3082, 0.521], ["O", 0.1627, 0.993, 0.2166], ["Al", 0.8496, 0.4713, 0.1691], ["Al", 0.5765, 0.5455, 0.2037], ["O", 0.1519, 0.9685, 0.9559], ["O", 0.7338, 0.562, 0.4643], ["O", 0.0396, 0.8216, 0.8172], ["Al", 0.735, 0.4256, 0.3802], ["O", 0.1472, 0.639, 0.3931], ["O", 0.5976, 0.2819, 0.0734], ["Al", 0.4426, 0.3471, 0.3452], ["Al", 0.7335, 0.204, 0.1189], ["B", 0.4563, 0.9045, 0.8458], ["O", 0.9674, 0.8648, 0.5876], ["O", 0.5411, 0.0743, 0.3977], ["O", 0.3853, 0.6073, 0.7577], ["O", 0.3502, 0.3164, 0.9945], ["O", 0.4007, 0.3589, 0.678], ["O", 0.74, 0.0242, 0.7593]]}, "run_times": ["r²SCAN and HSE06 on the channel's crystal in our DFT code (8 atoms): 26 s on 16 vCPUs (Intel Xeon).", "melt and quench of the insulator on the channel with PET-MAD, 10 runs (239 atoms): 519 to 1,408 s each on 16 vCPUs (AMD EPYC, Intel Xeon).", "r²SCAN relaxation of the stack in our DFT code, 10 runs (239 atoms): 69 to 215 s each on 16 vCPUs (AMD EPYC, Intel Xeon).", "melt, quench and vibrations of the glass with PET-MAD, on its energy's gradient, 6 runs (125 atoms): 2,302 to 2,763 s each on 4 vCPUs (Intel Xeon).", "r²SCAN relaxation of the glass in our DFT code, 6 runs (125 atoms): 139 to 656 s each on 16 vCPUs (AMD EPYC).", "levels of the glass in our DFT code, once with HSE06 and twice with dielectric-dependent PBE0, 6 runs (125 atoms): 129 to 188 s each on 16 vCPUs (AMD EPYC)."]}